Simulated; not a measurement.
{"title": "A matched pair for the selective deposition of Mo: MoOF₄, with SiMe₂(NMe₂)₂ as the inhibitor, on Mo(110) and on Si₃N₄", "precursor": "MoOF₄ [tetrafluorooxomolybdenum]", "inhibitor": "SiMe₂(NMe₂)₂ [bis(dimethylamino)dimethylsilane]", "co-reactant": "H₂ [hydrogen]", "series": ["Selective deposition: each precursor, after SiMe₂(NMe₂)₂ [bis(dimethylamino)dimethylsilane], on two surfaces. The first is bare Mo(110), and the second is amorphous Si₃N₄ with 4.3 NH₂ and 4.3 NH per nm²", "Selective deposition: MoOF₄ [tetrafluorooxomolybdenum], after each inhibitor, on two surfaces. The first is bare Mo(110), and the second is amorphous Si₃N₄ with 4.3 NH₂ and 4.3 NH per nm²"], "method": "Plane-wave PAW DFT, on periodic slabs. Learned potentials quenched any glass and proposed the poses and paths, and r²SCAN+rVV10 refined the lowest, so it gives the structures, bond lengths and charges. The other functionals' energies are single points on those structures, with hybrids only where the slab has a gap. A lower pose or path may exist, and only a few sorts of first reaction were searched. On a layer those were up to three sorts at what is left of the surface, and one attack on the inhibitor.", "known_errors": "Such calculations failed our test of whether they predict a measured selectivity. A kinetic rule, which we fixed beforehand, turned their energies into a call of growth on one surface, on the other, or with no selectivity. It was right for 22 of 50 published cases (44%), where always saying “no selectivity” is right for 25. Of the 25 selective cases it got 6 and had 3 backwards, and it called 9 of the other 25 selective. Where all the functionals agreed it was right for 19 of 38. On 24 further cases it got 11, as does that same guess. This tests the slabs, the energies and that rule together, and says nothing of any one energy's accuracy. The simpler comparisons of rates that are given here weren't tested themselves, and neither they nor the methods' agreement should be read as a forecast of whether or where a film grows. Each surface is one small, ideal patch, which is taken to stay as it is. A rate is that of the most reactive site that was found, however scarce, so a face with few such sites can seem as reactive as one with many. Steps, grain boundaries, dirt, later reactions, the precursor's decomposition in the gas and the growth of nuclei are left out, so a ratio of first steps' rates isn't a film's selectivity. This method's transition states missed our check against measurements: r²SCAN+rVV10 put 18 of 19, mostly of small molecules on silicon and metals, lower against the gas than experiments do, and was off by 0.38 eV on average (76% of their mean size, or 3.7 decades in a rate at 250 °C), and rev-vdW-DF2 by 0.30 eV (59%). A second check judged r²SCAN+rVV10's mean errors by pass marks that we fixed beforehand. Its measurements are mostly of small molecules, and its desorptions mostly of weakly bound ones, near 200 K. The 55 free-energy barriers to desorption from metals were 22% off, mostly too high, which passes, but is no better than guessing one value for all (rev-vdW-DF2 was 30% off, mostly too low, and misses). Without Au and Ag r²SCAN+rVV10's error is 32%, which would miss. The 31 on bare oxides and graphite were 18% off, which passes (rev-vdW-DF2 was 29% off, and misses). The 20 prefactors of desorption were 1.5 decades off, mostly too high, which only just passes, but is no better than guessing one value for all. The 16 free-energy barriers to a first reaction on metals were 26% off, mostly too low, which misses (rev-vdW-DF2 was 26% off, mostly too low, and misses). The 14 free-energy barriers to a layer's decomposition on metals were 51% off, mostly too high, which misses, and is no better than guessing one value for all (rev-vdW-DF2 was 50% off, and misses). The worst was four times too high, in a perfect layer that left its fragments no free site, and 3 more layers gave no value. The 10 chances that a precursor reacts at a collision were 4.2 decades off, too high in 8, which misses, and is no better than guessing one value for all (rev-vdW-DF2 was 4.0 decades off, too high in 8, and misses). About half of those references are our estimates from the dose that saturates a face, whereas the calculation is for its best site. The 12 chances that H₂ or CH₄ reacts at a collision with a metal were 1.6 decades off, too high in 12, which passes (rev-vdW-DF2 was 1.0 decades off, too high in 10, and passes). The 43 full layers' densities were 27% off, which misses. On metals the outcome was right for 42 of 43 molecules that react on heating, and 18 of 27 that leave whole, which misses. Another 5 of its slowest cases hadn't ended. No rate was checked for a precursor of Mo, Ru or Hf, on a native oxide, or for any precursor on a layer. The Si₃N₄ slab isn't in its lowest form. The values here count from the slab as it was prepared, unless they say otherwise.", "definitions": "Energies are electronic ones, in eV, with no zero-point term. A binding energy, a top and a reaction energy count from the surface and the molecule apart, and are negative where they lie lower. A reaction's top is its highest saddle, or what stands in for one, and its products may lie higher still. Its barrier is that top above the whole molecule's bound state, as it's given. No barrier was searched between that state and the gas or a path's start, so the desorption barrier is taken as the binding's size. A reaction's values are those of the site where its path was followed, and its product may lie lower at another. A table of the fastest reaction's rates takes each method's own fastest at each temperature. But on a layer each reaction's way in from the gas was followed too, and gives the top where it's the harder step. A layer's loss counts from the intact layer, with any co-reactant apart. It's that of one of the better-held molecules, so a weaker one may go sooner, and the last ones later. A method that has no value for it is given r²SCAN+rVV10's in the fates. Those and the uptakes are a freshly dosed layer's, before any co-reactant. A star marks what is bound to the surface, and ·H a molecule or ligand that has taken up a hydrogen.", "rates": {"about": "Rates are by transition-state theory, from each named method's energies on r²SCAN+rVV10's structures, with a value for each temperature. The spread is the range of the methods' logarithms. rev-vdW-DF2 and optB88-vdW are close kin, so their agreement shows little. Gases are ideal, with their translation, rigid rotation, symmetry number and spin. Calculated vibrations are r²SCAN+rVV10's harmonic ones, of the whole molecule and of the surface's light atoms that it engages. A small imaginary one counts as real, and any under 50 cm⁻¹ is raised to that. Vibrations from the clean face are r²SCAN+rVV10's harmonic ones for the same sort of state without the inhibitor, so they leave out any entropy that crowding takes. Estimated vibrations come from a rule of ours, which turns a gas's rigid motions into soft vibrations and is fitted to calculated ones, so their prefactors are only typical ones. On 919 calculated states, most of them outside that fit, it misses the free energy's thermal part by 12% on average (about 13-fold in a rate at 280 °C), and by far more with bulky ligands, so it's shifted to match a like calculated state where there is one. Every site is taken to cover 0.2 nm², to match the calculated one, to ignore its neighbours and to trap each molecule that strikes it while it's empty. Desorption follows from that by detailed balance. “At once” marks a constant over kT/h, about 10¹³ s⁻¹, where this theory fails and no spread is given. A reaction's rate is how fast an unreacted site is converted for good, if that were its only reaction. A product can fall back until its by-product leaves, or until a further step uses it up, which is assumed to take a second. Only the time that a site spends unreacted is counted, so a rate can exceed that step's. A layer's group that leaves as a molecule counts as lost only once it's in the gas. An H atom that splits off an arriving molecule on a metal is assumed not to return. The rate includes the wait for a molecule, so it can't exceed the collisions, and methods that all reach that limit may still differ on the barrier. Tunnelling, other conformers and a weakly bound molecule's free gliding are left out, so the spread isn't the whole error. These are single steps on an ideal face, and not rates of growth.", "celsius": [250, 400, 550], "pressures_Pa": {"precursor": 10, "inhibitor": 100, "co-reactant": 100}}, "surfaces": {"Mo(110)": {"is": "bare Mo(110)", "work_function_eV": {"r²SCAN+rVV10": 4.74}}, "Si₃N₄": {"is": "amorphous Si₃N₄ with 4.3 NH₂ and 4.3 NH per nm²", "note": "This is one patch of 1.2 nm² of one glass, whose sites differ from each other and from other patches'. Its top has tetrahedra that share an edge, which may be unusually reactive.", "slab's_band_edges_from_the_vacuum_eV": {"r²SCAN+rVV10": {"highest_filled": -4.53, "lowest_empty": -0.76}, "HSE06-D3(BJ)": {"highest_filled": -5.15, "lowest_empty": -0.75}}}}, "precursor_on_the_clean_surfaces": {"Mo(110)": {"cell": "1.12 nm², 64 atoms before the gas, 3×3 k-points and 570 eV", "whole_molecule": "No adsorbed state in which it stays whole is given.", "fastest_reaction_by_r²SCAN+rVV10_at_400_C": {"equation": "MoOF₄ → MoOF₃* + F*", "doubts": ["Some of these results are doubtful; see the notes after them."], "sort": "scission of its Mo–F bond", "bader_charge_of_the_gas's_atoms_at_its_end_e": -2.09, "reaction_energy_eV": {"r²SCAN+rVV10": -4.78, "rev-vdW-DF2": -4.22, "optB88-vdW": -4.32, "spread": "0.56 eV (12%)"}, "vibrations": "calculated", "notes_on_the_results": {"doubts": ["No barrier was found on the path to its product, so its rate is an upper limit.", "Its reaction energy is that of a lower form of the product, to which no way was calculated."]}}, "log10_rate_of_the_fastest_reaction_per_site_per_second": {"r²SCAN+rVV10": [4.2, 4.2, 4.1], "rev-vdW-DF2": [4.2, 4.2, 4.1], "optB88-vdW": [4.2, 4.2, 4.1], "spread": [0.0, 0.0, 0.0]}, "other_reactions": [{"equation": "MoOF₄ → MoF₄* + O*", "doubts": ["Some of these results are doubtful; see the notes after them."], "r²SCAN+rVV10": {"top_eV": -4.09, "reaction_energy_eV": -5.01}, "notes_on_the_results": {"doubts": ["Another proposed path, which might be lower, came to nothing in DFT.", "One of its bonds parts where no saddle was located, so its saddle is that of another stage."]}}], "notes_on_the_results": {"doubts": ["No bound state of the whole molecule was found, as the poses that DFT relaxed reacted."]}}, "Si₃N₄": {"cell": "1.16 nm², 105 atoms before the gas, 1×1 k-points and 570 eV", "doubts": ["Some of these results are doubtful; see the notes after them."], "whole_molecule": {"held_by": "1 bond between its Mo and the face's N and 1 hydrogen bond between its F and the face's H", "shortest_distances_Å": {"its Mo to the face's N": 2.41, "its F to the face's H": 2.14}, "bader_charge_of_the_bound_molecule_e": -0.18, "binding_energy_eV": {"r²SCAN+rVV10": -1.54, "rev-vdW-DF2": -1.34, "optB88-vdW": -1.53, "HSE06-D3(BJ)": -1.61, "spread": "0.27 eV (18%)"}, "vibrations": "calculated", "desorption": {"log10_prefactor_per_second_at_400_C": 16.9, "log10_rate_constant_per_second": {"r²SCAN+rVV10": [3.4, 6.4, 8.3], "rev-vdW-DF2": [5.3, 7.9, 9.5], "optB88-vdW": [3.5, 6.5, 8.4], "HSE06-D3(BJ)": [2.7, 5.9, 7.9], "spread": [2.6, 2.0, 1.6]}}}, "fastest_reaction_by_r²SCAN+rVV10_at_400_C": {"equation": "N–H* + MoOF₄ → N–MoOF₃* + HF", "sort": "exchange of its F with the face's N–H", "lengths_at_its_top_Å": {"N–H, parting": 4.7, "Mo–F, parting": 4.32, "Mo–N, forming": 1.88}, "barrier_eV": {"r²SCAN+rVV10": 0.87, "rev-vdW-DF2": 0.75, "optB88-vdW": 0.79, "HSE06-D3(BJ)": 0.76, "spread": "0.12 eV (14%)"}, "top_eV": {"r²SCAN+rVV10": -0.67, "rev-vdW-DF2": -0.59, "optB88-vdW": -0.74, "HSE06-D3(BJ)": -0.85, "spread": "0.26 eV (39%)"}, "reaction_energy_with_the_by_product_in_the_gas_eV": {"r²SCAN+rVV10": -0.35, "rev-vdW-DF2": -0.32, "optB88-vdW": -0.43, "HSE06-D3(BJ)": -0.65, "spread": "0.33 eV (94%)"}, "the_same_with_the_product_settled_to_a_lower_form_which_the_rates_do_not_use_eV": {"r²SCAN+rVV10": -0.56, "rev-vdW-DF2": -0.5, "optB88-vdW": -0.59, "HSE06-D3(BJ)": -0.81, "spread": "0.31 eV (55%)"}, "desorption_barrier_of_the_by_product_eV": {"r²SCAN+rVV10": 0.57, "rev-vdW-DF2": 0.54, "optB88-vdW": 0.57, "HSE06-D3(BJ)": 0.54, "spread": "0.03 eV (5%)"}, "vibrations": "calculated and estimated", "log10_prefactor_per_second_at_400_C": 14.2}, "log10_rate_of_the_fastest_reaction_per_site_per_second": {"r²SCAN+rVV10": [4.2, 4.1, 4.0], "rev-vdW-DF2": [4.2, 4.1, 3.9], "optB88-vdW": [4.2, 4.2, 4.1], "HSE06-D3(BJ)": [4.2, 4.2, 4.1], "spread": [0.0, 0.1, 0.2]}, "other_reactions": [{"equation": "MoOF₄ → MoOF₃* + F*, opening one of the face's Si–N bonds", "r²SCAN+rVV10": {"top_eV": -0.79, "reaction_energy_eV": -1.67}, "notes_on_the_results": {"doubts": ["At 400 °C its product mostly falls back."]}}, {"equation": "MoOF₄ → MoOF₃* + F*", "r²SCAN+rVV10": {"top_eV": -0.46, "reaction_energy_eV": -2.1}, "notes_on_the_results": {"doubts": ["Bonds other than its own changed too, and the energies include that."]}}, {"equation": "N–H* + MoOF₄ → N–MoF₄(OH)*", "doubts": ["Some of these results are doubtful; see the notes after them."], "r²SCAN+rVV10": {"top_eV": -0.23, "reaction_energy_eV": -0.33}, "notes_on_the_results": {"doubts": ["At 400 °C its product mostly falls back.", "Its saddle is very loose, or another motion's."]}}], "notes_on_the_results": {"doubts": ["In r²SCAN+rVV10 the bound molecule closes the slab's gap, so part of an electron has probably moved between them, and the binding may depend more than usual on the cell and the functional."]}}}, "inhibitor_on_the_clean_surfaces": {"Mo(110)": {"cell": "1.12 nm², 64 atoms before the gas, 3×3 k-points and 510 eV", "doubts": ["Some of these results are doubtful; see the notes after them."], "whole_molecule": {"held_by": "2 bonds between its N and the face's Mo, 2 bonds between its Si and the face's Mo and 2 bonds between its C and the face's Mo", "shortest_distances_Å": {"its N to the face's Mo": 2.25, "its Si to the face's Mo": 2.76, "its C to the face's Mo": 2.63}, "its_most_stretched_bond": "Si–N, by 16%", "bader_charge_of_the_bound_molecule_e": -0.75, "binding_energy_eV": {"r²SCAN+rVV10": -1.84, "rev-vdW-DF2": -1.55, "optB88-vdW": -1.46, "spread": "0.38 eV (21%)"}, "vibrations": "calculated", "desorption": {"log10_prefactor_per_second_at_400_C": 21.1, "log10_rate_constant_per_second": {"r²SCAN+rVV10": [3.5, 7.4, 9.9], "rev-vdW-DF2": [6.2, 9.6, 11.7], "optB88-vdW": [7.1, 10.3, 12.2], "spread": [3.6, 2.9, 2.3]}}}, "fastest_reaction_by_r²SCAN+rVV10_at_400_C": {"equation": "SiMe₂(NMe₂)₂ → C₆H₁₇N₂Si* + H*, by C–H scission", "doubts": ["Some of these results are doubtful; see the notes after them."], "sort": "scission of one of its C–H bonds", "lengths_at_its_top_Å": {"C–H, parting": 1.44}, "bader_charge_of_the_gas's_atoms_at_its_end_e": -1.15, "barrier_eV": {"r²SCAN+rVV10": 0.31, "rev-vdW-DF2": 0.27, "optB88-vdW": 0.23, "spread": "0.08 eV (26%)"}, "top_eV": {"r²SCAN+rVV10": -1.53, "rev-vdW-DF2": -1.28, "optB88-vdW": -1.23, "spread": "0.30 eV (20%)"}, "reaction_energy_eV": {"r²SCAN+rVV10": -2.79, "rev-vdW-DF2": -2.43, "optB88-vdW": -2.37, "spread": "0.42 eV (15%)"}, "vibrations": "calculated and estimated", "log10_prefactor_per_second_at_400_C": 13.3, "notes_on_the_results": {"doubts": ["Its reaction energy is that of a lower form of the product, to which no way was calculated."]}}, "log10_rate_of_the_fastest_reaction_per_site_per_second": {"r²SCAN+rVV10": [5.3, 5.2, 5.2], "rev-vdW-DF2": [5.3, 5.2, 5.0], "optB88-vdW": [5.3, 5.2, 4.8], "spread": [0.0, 0.0, 0.4]}, "other_reactions": [{"equation": "SiMe₂(NMe₂)₂ → SiMe₂(NMe₂)* + NMe₂*", "doubts": ["Some of these results are doubtful; see the notes after them."], "r²SCAN+rVV10": {"top_eV": -1.74, "reaction_energy_eV": -2.49}, "notes_on_the_results": {"doubts": ["At 400 °C its product mostly falls back.", "On its path the molecule comes near its periodic image, so the values include that contact."]}}], "notes_on_the_results": {"doubts": ["The bound molecule comes within 3.0 Å of its periodic image, so its energy includes that contact."]}}, "Si₃N₄": {"cell": "1.16 nm², 105 atoms before the gas, 1×1 k-points and 510 eV", "whole_molecule": {"held_by": "1 hydrogen bond between its N and the face's H", "shortest_distances_Å": {"its N to the face's H": 2.31}, "bader_charge_of_the_bound_molecule_e": 0.0, "binding_energy_eV": {"r²SCAN+rVV10": -0.75, "rev-vdW-DF2": -0.66, "optB88-vdW": -0.92, "HSE06-D3(BJ)": -0.81, "ωB97M-V": -0.87, "spread": "0.26 eV (35%)"}, "vibrations": "calculated", "desorption": {"log10_rate_constant_per_second": {"r²SCAN+rVV10": [12.0, "at once", "at once"], "rev-vdW-DF2": [12.9, "at once", "at once"], "optB88-vdW": [10.4, 12.1, 13.2], "HSE06-D3(BJ)": [11.5, 12.9, "at once"], "ωB97M-V": [11.0, 12.5, "at once"], "spread": [2.5, null, null]}}}, "fastest_reaction_by_r²SCAN+rVV10_at_400_C": {"equation": "N–H* + SiMe₂(NMe₂)₂ → N–SiMe₂(NMe₂)* + HNMe₂", "sort": "exchange of its NMe₂ with the face's N–H", "lengths_at_its_top_Å": {"N–H, parting": 1.69, "H–N, forming": 1.07, "Si–N, forming": 2.45}, "barrier_eV": {"r²SCAN+rVV10": 1.43, "rev-vdW-DF2": 1.38, "optB88-vdW": 1.43, "HSE06-D3(BJ)": 1.43, "ωB97M-V": 1.49, "spread": "0.11 eV (8%)"}, "top_eV": {"r²SCAN+rVV10": 0.68, "rev-vdW-DF2": 0.72, "optB88-vdW": 0.5, "HSE06-D3(BJ)": 0.61, "ωB97M-V": 0.62, "spread": "0.22 eV (32%)"}, "reaction_energy_with_the_by_product_in_the_gas_eV": {"r²SCAN+rVV10": -0.47, "rev-vdW-DF2": -0.41, "optB88-vdW": -0.56, "HSE06-D3(BJ)": -0.62, "ωB97M-V": -0.55, "spread": "0.21 eV (45%)"}, "desorption_barrier_of_the_by_product_eV": {"r²SCAN+rVV10": 0.43, "rev-vdW-DF2": 0.41, "optB88-vdW": 0.52, "HSE06-D3(BJ)": 0.48, "ωB97M-V": 0.45, "spread": "0.11 eV (26%)"}, "vibrations": "calculated", "log10_prefactor_per_second_at_400_C": 11.3}, "log10_rate_of_the_fastest_reaction_per_site_per_second": {"r²SCAN+rVV10": [-9.2, -7.5, -6.4], "rev-vdW-DF2": [-9.6, -7.8, -6.7], "optB88-vdW": [-7.5, -6.2, -5.4], "HSE06-D3(BJ)": [-8.6, -7.0, -6.0], "ωB97M-V": [-8.7, -7.1, -6.1], "spread": [2.1, 1.6, 1.3]}}}, "inhibitor_layers": {"Mo(110)": {"form": "a layer of SiC₆H₁₇N₂ from SiMe₂(NMe₂)₂, held by C–Mo and N–Mo bonds (SiMe₂(NMe₂)₂ → SiC₆H₁₇N₂* + ½ H₂)", "doubts": ["Some of these results are doubtful; see the notes after them."], "molecules_in_the_cell": 3, "molecules_per_nm2": 2.0, "height_Å": 5.6, "bonds_to_the_face": {"C–Mo": {"for_each_molecule": 2.3, "mean_Å": 2.39}, "N–Mo": {"for_each_molecule": 1.7, "mean_Å": 2.5}}, "share_of_the_face_hidden_from_above": 0.94, "widest_opening_from_above_Å": 1.3, "widest_opening_with_one_missing_Å": 5.2, "energy_of_adding_the_first_eV": {"r²SCAN+rVV10": -2.08, "rev-vdW-DF2": -1.85, "optB88-vdW": -1.8, "spread": "0.28 eV (13%)"}, "loss_by_heat": {"equation": "C₆H₁₇N₂Si* → CH₂* + C₅H₁₅N₂Si*", "doubts": ["Only the scission of one of each molecule's Si–C bonds was searched. Its other bonds may part far sooner.", "Some of these results are doubtful; see the notes after them."], "top_eV": {"r²SCAN+rVV10": 0.24, "rev-vdW-DF2": 0.2, "optB88-vdW": 0.29, "spread": "0.09 eV (37%)"}, "reaction_energy_eV": {"r²SCAN+rVV10": -0.36, "rev-vdW-DF2": -0.3, "optB88-vdW": -0.18, "spread": "0.18 eV (50%)"}, "vibrations": "calculated and estimated", "log10_rate_of_crossing_its_top_per_molecule_per_second": {"r²SCAN+rVV10": [10.7, 11.2, 11.5], "rev-vdW-DF2": [11.1, 11.5, 11.7], "optB88-vdW": [10.3, 10.9, 11.2], "spread": [0.8, 0.6, 0.5]}, "notes_on_the_results": {"doubts": ["By r²SCAN+rVV10 at 400 °C its product mostly falls back, so its rate of crossing is an upper limit on its decomposing by this path.", "In C₆H₁₇N₂Si* → CH₂* + C₅H₁₅N₂Si* nothing was followed to the gas. Its products lie where the path ended, which may be far above their lowest places. So the molecule may decompose nearly as fast as it crosses that top."]}}, "notes_on_the_results": {"doubts": ["The program warned of the cell with 4 molecules (density in vacuum)."]}}, "Si₃N₄": {"no_layer": "No layer was built, since by r²SCAN+rVV10 the whole molecule leaves within a second even at 100 °C, and no reaction that was found would leave a lasting product within an hour at 1 kPa and up to 400 °C."}}, "precursor_on_a_full_layer": {"Mo(110)": {"note": "These take the layer as given, though r²SCAN+rVV10 doesn't show it to stay at 250 or 400 or 550 °C.", "cell": "1.54 nm², with 166 atoms in the slab and its layer, 2×2 k-points and a cutoff of 570 eV", "doubts": ["Some of these results are doubtful; see the notes after them."], "not_searched": ["No further reaction was searched, since in the learned potential the precursor reacts freely with the face itself."], "whole_molecule": {"held_by": "bonding of its Mo to the face's Mo, bonding of its O to the face's Mo and bonding of its F to the face's Mo", "shortest_distances_Å": {"its Mo to the face's Mo": 2.63}, "height_of_its_Mo_above_the_undisturbed_layer's_highest_heavy_atom_Å": -3.2, "bader_charge_of_the_bound_molecule_e": -2.42, "binding_energy_eV": {"r²SCAN+rVV10": -4.01, "rev-vdW-DF2": -3.33, "optB88-vdW": -3.56, "spread": "0.68 eV (17%)"}, "vibrations": "estimated", "desorption": {"log10_prefactor_per_second_at_400_C": 17.2, "log10_rate_constant_per_second": {"r²SCAN+rVV10": [-20.4, -12.0, -6.7], "rev-vdW-DF2": [-13.9, -6.9, -2.5], "optB88-vdW": [-16.1, -8.6, -3.9], "spread": [6.5, 5.1, 4.2]}}}, "fastest_reaction_by_r²SCAN+rVV10_at_400_C": {"equation": "MoOF₄ → MoOF₃* + F*", "doubts": ["Some of these results are doubtful; see the notes after them."], "sort": "scission of its Mo–F bond", "lengths_at_its_top_Å": {"Mo–F, parting": 2.61}, "barrier_eV": {"r²SCAN+rVV10": 0.32, "rev-vdW-DF2": 0.26, "optB88-vdW": 0.24, "spread": "0.08 eV (25%)"}, "top_eV": {"r²SCAN+rVV10": -3.69, "rev-vdW-DF2": -3.07, "optB88-vdW": -3.32, "spread": "0.62 eV (17%)"}, "reaction_energy_eV": {"r²SCAN+rVV10": -4.15, "rev-vdW-DF2": -3.52, "optB88-vdW": -3.75, "spread": "0.63 eV (15%)"}, "vibrations": "from the clean face and estimated", "log10_prefactor_per_second_at_400_C": 13.2, "notes_on_the_results": {"doubts": ["By r²SCAN+rVV10 at 400 °C its product mostly falls back, so its rate rests on the assumed further step, and would be higher if that is quicker.", "The search moved inhibitors by up to 2.6 Å across the face, and the energies include that. No barrier to those moves was calculated, so the layer may block more than this shows."]}}, "log10_rate_of_the_fastest_reaction_per_site_per_second": {"r²SCAN+rVV10": [1.3, 1.0, 0.8], "rev-vdW-DF2": [1.7, 1.4, 1.1], "optB88-vdW": [1.8, 1.4, 1.2], "spread": [0.5, 0.4, 0.4]}, "notes_on_the_results": {"doubts": ["The search moved inhibitors by up to 2.4 Å across the face, and the energies include that. No barrier to those moves was calculated, so the layer may block more than this shows."]}}}, "precursor_on_a_layer_with_one_molecule_missing": {"Mo(110)": {"note": "These take the layer as given, though r²SCAN+rVV10 doesn't show it to stay at 250 or 400 or 550 °C.", "cell": "1.54 nm², with 140 atoms in the slab and its layer, 2×2 k-points and a cutoff of 570 eV", "not_searched": ["No further reaction was searched, since in the learned potential the precursor reacts freely with the face itself."], "whole_molecule": {"held_by": "bonding of its Mo to the face's Mo, bonding of its O to the face's Mo and bonding of its F to the face's Mo", "shortest_distances_Å": {"its Mo to the face's Mo": 2.6}, "height_of_its_Mo_above_the_undisturbed_layer's_highest_heavy_atom_Å": -2.7, "bader_charge_of_the_bound_molecule_e": -2.41, "binding_energy_eV": {"r²SCAN+rVV10": -4.54, "rev-vdW-DF2": -3.88, "optB88-vdW": -4.06, "spread": "0.66 eV (15%)"}, "vibrations": "estimated", "desorption": {"log10_prefactor_per_second_at_400_C": 17.2, "log10_rate_constant_per_second": {"r²SCAN+rVV10": [-25.5, -16.0, -9.9], "rev-vdW-DF2": [-19.2, -11.0, -5.9], "optB88-vdW": [-20.8, -12.3, -7.0], "spread": [6.3, 5.0, 4.0]}}}, "fastest_reaction_by_r²SCAN+rVV10_at_400_C": {"equation": "MoOF₄ → MoOF₃* + F*", "doubts": ["Some of these results are doubtful; see the notes after them."], "sort": "scission of its Mo–F bond", "lengths_at_its_top_Å": {"Mo–F, parting": 2.28}, "barrier_eV": {"r²SCAN+rVV10": 0.16, "rev-vdW-DF2": 0.07, "optB88-vdW": 0.08, "spread": "0.09 eV (56%)"}, "top_eV": {"r²SCAN+rVV10": -4.38, "rev-vdW-DF2": -3.81, "optB88-vdW": -3.98, "spread": "0.57 eV (13%)"}, "reaction_energy_eV": {"r²SCAN+rVV10": -4.71, "rev-vdW-DF2": -4.15, "optB88-vdW": -4.35, "spread": "0.56 eV (12%)"}, "vibrations": "from the clean face and estimated", "log10_prefactor_per_second_at_400_C": 13.2, "notes_on_the_results": {"doubts": ["By r²SCAN+rVV10 at 400 °C its product mostly falls back, so its rate rests on the assumed further step, and would be higher if that is quicker, as when its parts move apart on the metal or one of them desorbs."]}}, "log10_rate_of_the_fastest_reaction_per_site_per_second": {"r²SCAN+rVV10": [1.6, 1.3, 1.0], "rev-vdW-DF2": [2.6, 2.0, 1.6], "optB88-vdW": [2.8, 2.2, 1.8], "spread": [1.2, 0.9, 0.8]}, "other_reactions": [{"equation": "MoOF₄ → its products* (Mo–F parted)", "doubts": ["Some of these results are doubtful; see the notes after them."], "r²SCAN+rVV10": {"reaction_energy_eV": -4.3}, "notes_on_the_results": {"doubts": ["No barrier was found.", "At 400 °C its product mostly falls back.", "That nothing hinders its way from the gas is the learned potential's finding alone."]}}]}}, "comparison": {"about": "These are calculated steps on ideal slabs, and no forecast of whether or where a film grows, even where the methods agree. A rule that we built on such steps called 22 of 50 published cases of selective deposition rightly (44%), where always saying “no selectivity” gets 25. What follows comes from the same states as the rates above. The precursor's uptake is how often an empty site gains it for at least a second. Where the bound molecule stays that long, every collision is assumed to count, less any that a calculated saddle before that state turns back. Otherwise it's the collisions times the chance of its likeliest reaction that leaves its central atom there. It has a range where a product can fall back or carry that atom off, or where the whole molecule, if it ignored its neighbours, would fill most sites but leaves within a second, as the further step that uses that state up takes a second or no time. Where r²SCAN+rVV10 has a by-product leave within that second, its calculated exit is the further step, and gives no range. By our own criterion the inhibitor stays where a lone molecule takes the layer's form within 100 s at 100 Pa, and then can't return to the gas within a second. A form that loses an H to a metal, or an acidic one to a bare metallic nitride's N or a metal's adsorbed O (whose hop to the metal is assumed), stays instead unless it's over 0.2 eV uphill in free energy, with that H adsorbed or gone as H₂ at 0.1 Pa, and always where we lack the H's energy. The layer is then taken to be complete, unless heat removes one of its molecules, or takes one over the top of a scission on a metal (other than a β hydrogen's), within a second, which may only thin it, and the precursor then has no rate. Nor has it where a form that wouldn't last crosses such a top, or loses one of two fragments other than H, sooner than it returns to the gas. Otherwise, where no form stays the surface is taken to be clean, though a few molecules may still break there, and where only another form does, whose layer wasn't calculated, the precursor has no rate. A layer is full by our own cut-off on what a further molecule gains, and a missing molecule's site is as it was before the inhibitor came. Further bonds, cross-links and reactions of a molecule's leftover ligands are left out, and only a few sorts of loss were searched. A form that has given off a by-product is assumed not to return, though on a hydroxylated oxide it might, by taking a neighbouring OH's proton.", "the_inhibitor's_fate": {"Mo(110)": {"note": "These leave out a possible way of decomposing, which wasn't searched.", "r²SCAN+rVV10": ["thins or decomposes", "thins or decomposes", "thins or decomposes"], "rev-vdW-DF2": ["thins or decomposes", "thins or decomposes", "thins or decomposes"], "optB88-vdW": ["thins or decomposes", "thins or decomposes", "thins or decomposes"]}, "Si₃N₄": {"r²SCAN+rVV10": ["reacts too slowly to stay", "reacts too slowly to stay", "reacts too slowly to stay"], "rev-vdW-DF2": ["reacts too slowly to stay", "reacts too slowly to stay", "reacts too slowly to stay"], "optB88-vdW": ["reacts too slowly to stay", "reacts too slowly to stay", "reacts too slowly to stay"], "HSE06-D3(BJ)": ["reacts too slowly to stay", "reacts too slowly to stay", "reacts too slowly to stay"], "ωB97M-V": ["reacts too slowly to stay", "reacts too slowly to stay", "reacts too slowly to stay"]}}, "log10_of_the_precursor's_uptake_on_Mo(110)_over_that_on_Si₃N₄": {"without the inhibitor": {"r²SCAN+rVV10": [0.0, 0.0, 0.1], "rev-vdW-DF2": [0.0, 0.1, 0.2], "optB88-vdW": [0.0, 0.0, 0.0], "spread": [0.0, 0.1, 0.2]}}, "at_400_C": {"the inhibitor": "By r²SCAN+rVV10, on Mo(110) the inhibitor thins or decomposes, and on Si₃N₄ it reacts too slowly to stay. On Mo(110) heat breaks up a better-held molecule of the layer in very roughly 10^-11 s (C₆H₁₇N₂Si* → CH₂* + C₅H₁₅N₂Si*, -0.4 eV), though its fragments may rejoin. What that leaves can differ from the calculated gap.", "without the inhibitor": "By r²SCAN+rVV10, on Mo(110) the precursor is taken up by reacting (MoOF₄ → MoOF₃* + F*), at about 10^4 s⁻¹. On Mo(110) DFT didn't search for a barrier on the way to that path's start, so the rate may be too high. On Si₃N₄ the precursor is taken up by reacting (N–H* + MoOF₄ → N–MoOF₃* + HF), at about 10^4 s⁻¹. Its calculated uptake is within tenfold on the two by all 3 methods. It's over 1 s⁻¹ on both by all 3 methods."}}, "run_times": {"about": "Measured hours of all the calculations that this pair draws on, most of which other records share. A card is a GPU.", "programs": ["dft", "dft", "PET-MAD-S 1.6.0", "dft-python", "simple-dftd3 1.7"], "r²SCAN+rVV10": {"core_hours": 1140.19, "card_hours": 1.32}, "rev-vdW-DF2": {"core_hours": 126.0}, "optB88-vdW": {"core_hours": 141.36}, "HSE06-D3(BJ)": {"core_hours": 7.02, "card_hours": 0.08}, "ωB97M-V": {"core_hours": 0.09, "card_hours": 0.05}, "searches, and other runs": {"core_hours": 444.8, "card_hours": 0.2}}}